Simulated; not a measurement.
{"formula": "SrCa4O5", "space_group": "C2/m", "property": "point defect", "of": {"defect": "Sr vacancy"}, "method": {"name": "HSE06 supercell at one k-point, with the atoms held where r²SCAN left them after a search in PBEsol, and corrected for its size", "program": "VASP 6.6.1, with our DFT code for the band gap and the permittivities, and pydefect 0.10.1 for the correction", "known_error": "This sort of defect wasn't checked systematically, but donors' levels deeper than 0.1 eV were 0.3 eV from measured ones on average, and anion vacancies' 0.5 eV; it binds localised holes less deeply than our study in r²SCAN, by up to 2 eV in the widest gaps."}, "notes": ["Charges from +2 to −2 were calculated, in a supercell of 80 atoms whose images lie 10.9 Å apart. There, at one mean-value k-point, away from Γ, VASP relaxed 24 defect structures with PBEsol, and then, with r²SCAN, the best at each charge that the defect held. A relaxation stops, often at its first step in the second functional, once it is predicted to gain under 4 meV more in the first or 8 meV in the second, and that gain is counted. One that runs out of steps may have up to 50 meV left. The size correction (after Kumagai and Oba) uses a static permittivity of 15.0 to 16.1 by axis.", "At a charge of 0 or above, the vacancy's holes can bond the anions around it in many ways. So further starting structures brought those anions together, or moved one towards the empty site. The most promising new structures, if any, were also relaxed in r²SCAN, and count where it finds them clearly lower. A still lower one isn't ruled out.", "Only the nearest neighbours are listed, so longer bonds may be left out.", "The remaining notes are on the crystal's structure and ground state.", "The gap in r²SCAN is typically 20 to 30% too narrow, by our tests."], "caution": "Some of these results are doubtful; see the notes after them.", "values": {"host_band_gap_eV": 5.16, "stable_charges": [2, -1, -2], "further_charges_may_be_stable": true, "transition_levels": [{"charges": "+2/-1", "above_valence_band_eV": 0.53, "below_conduction_band_eV": 4.63}, {"charges": "-1/-2", "above_valence_band_eV": 0.79, "below_conduction_band_eV": 4.37}]}, "structure": {"cell": {"a": 11.429, "b": 3.44, "c": 8.452, "beta": 119.49}, "sites": [["Sr", "2a", 0, 0, 0], ["Ca", "4i", 0.1979, 0, 0.7962], ["Ca", "4i", 0.399, 0, 0.5952], ["O", "2c", 0, 0, 0.5], ["O", "4i", 0.2039, 0, 0.3082], ["O", "4i", 0.3951, 0, 0.1074]], "relaxed_in": "r²SCAN", "starting_structure": "a calculated one from the Alexandria database"}, "ground_state": {"method": "r²SCAN", "program": "our DFT code", "energy_above_hull_meV_per_atom": 20, "magnetic_order": "none"}, "notes_on_the_results": {"notes": ["VASP then ran HSE06 on five of the defect's structures and on the perfect cell, with the atoms held. Those are the states that were stable in r²SCAN or might become so, and the hybrid hasn't tested any other charge. The valence-band top is the perfect cell's highest level, moved by r²SCAN's step from its k-point to the true top, and the gap of 5.2 eV is HSE06's by our DFT code.", "As the Fermi level rises through the gap, the defect's charge goes from +2 to −1, then −2. (+2/−1) lies 0.53 eV above the valence-band top and 4.63 eV below the conduction-band bottom. It takes more than one electron at once (negative U), and there the charge +1 lies 0.00 eV higher and 0 lies 0.21 eV higher. (−1/−2) lies 0.79 eV above the valence-band top and 4.37 eV below the conduction-band bottom.", "Counting from the valence-band top, the study from r²SCAN's energies, in the same gap, has (+2/+1) at 0.11 eV; (+1/−1) unsettled at 0.27 eV; (−1/−2) at 1.32 eV. That study's energy at a charge of −1 isn't plain r²SCAN's, whose self-interaction tends to spread a carrier. The trapped hole's energy is taken from its orbital, as calculated in the same structure without that carrier. Not all of that study's levels are settled.", "At a charge of −2, its 6 nearest O (at first 2.50 Å away) move about 0.15 Å outwards. At a charge of −1, with one unpaired electron and 80% of the atoms' spin on one O, its 6 nearest O (at first 2.50 Å away) move about 0.1 Å outwards. At a charge of +2, one O atom nearby moves 2.1 Å, into the empty site, and then has 2 O at 1.50 Å.", "At a charge of +1, HSE06 leaves a force of 1.9 eV/Å, net of any in the perfect cell, on an atom of a localised state that misses being stable by 0.00 eV, so that state might gain up to some tenths of an eV by relaxing. With self-interaction taken out, the study in r²SCAN traps a hole 1.32 eV from the valence-band top, at a charge of −1. Methods can differ by half an eV or more on such a carrier, even on one structure.", "HSE06 often makes so wide a gap too narrow, by a few tenths of an eV or, in the widest, by over 2 eV, so levels may lie further from one edge or both than is given, and one just inside the true gap may be missed."]}, "run_times": {"this_property": ["Our DFT code, r²SCAN single point (10 atoms, 81 k-points): 8 s on 4 vCPUs (AMD EPYC).", "Our DFT code, HSE06 single point (10 atoms, 36 k-points): 27 s on 16 vCPUs (AMD EPYC).", "Our DFT code, r²SCAN single point with band energies (10 atoms, 144 k-points, bands at 4 k-points): 10 s on 4 vCPUs (AMD EPYC).", "Our DFT code, r²SCAN DFPT Γ-point phonons, permittivity and Born charges with their ground state (10 atoms, 81 k-points, further k-points of its own for the field's response): 19 s on 16 vCPUs (AMD EPYC).", "pydefect, finite-size charge corrections, 30 runs: 2 to 5 s each on 4 vCPUs, summing to 73 s.", "Its runs, timed or not, include those on the perfect crystal, and the semilocal search for the defect's structures."]}}